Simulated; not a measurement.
{"material": "amorphous SiO₂/largely crystalline HfO₂ with an oxide layer of 75% Zr and 25% Ce", "family": "dipole layers between amorphous silica and largely crystalline hafnia", "design": {"dopant": "Ce", "codopant": "Zr", "share": 75}, "added_cations_1e14_per_cm2": {"Ce": 1.81, "Zr": 5.44}, "method": "Learned potentials made this structure. NEP89 quenched the two films, and PET-MAD relaxed them, and then, with every mass set to 25 u, melted the middle of the stack at 5000 K, held it at 3200 K for 4.5 ps, cooled it to 1400 K in 9 ps and then to 100 K, and relaxed it. r²SCAN at 500 eV (PAW, Γ point, dipole correction) then relaxed it for up to 12 steps, towards 0.12 eV/Å. Atoms tagged 0 stayed where the potentials put them, and those tagged 2 moved as one body. The undoped stacks' and crystalline oxides' values were calculated beforehand in the DFT code, with the same PAW files. A threshold shift is the vacuum step of a blank, which is the same stack with a layer of HfO₂, less this stack's.", "check_against_measurements": "This method missed its check: for six elements, differences between mean shifts were 0.32 V off, where 0.25 was allowed and predicting no change gives 0.44. That supports a large change's direction, and not its size. The other quantities are unchecked. No measured shift was compared for Ce. No measured shift was compared for Zr.", "limits": "There is no silicon channel, gate metal or fixed charge, and the layer was put at the interface by hand. The potentials have no explicit long-range electrostatics. PET-MAD's energies favour large dipoles more than r²SCAN's do, so it probably exaggerates differences between layers. The slab's free faces can set its gap. The melt's height is fixed by an assumed volume for each oxide, which the added thickness mostly repeats.", "note": "This is one small glass. Its step scatters from glass to glass by 0.6 to 1.2 V, depending on the layer, so only the mean of many is a prediction. A state's shares are as the DFT code divides it among the atoms, and another division would give other shares.", "zero_of_the_shifts": "The blank only adds HfO₂ to HfO₂, which should shift nothing, yet its vacuum step lies 0.26 ± 0.05 V from that of the stack with no layer, for an unknown cause. So the zero of these shifts is unsure by about that much, and those from the blank were mostly more negative than the measured ones.", "threshold_shift_of_all_cells_V": {"mean": -0.289, "standard_error": 0.06, "cells": 124, "mean_from_the_stack_with_no_layer": -0.02}, "r2SCAN": {"vacuum_step_hafnia_less_silica_eV": -1.046, "slab_gap_eV": 1.589, "highest_filled_state_shares": {"O": 0.94, "Si": 0.01, "Hf": 0.03, "Ce": 0.01, "Zr": 0.0}, "lowest_empty_state_shares": {"O": 0.03, "Si": 0.0, "Hf": 0.0, "Ce": 0.97, "Zr": 0.0}, "threshold_shift_V": 0.312, "largest_force_left_eV_per_angstrom": 0.1, "dopants": {"Ce": {"effective_coordination_number": 4.31, "oxygen_bond_angstrom": 2.213, "share_of_its_oxygens_on_Si": 0.36, "share_of_its_oxygens_on_Hf": 0.18}, "Zr": {"effective_coordination_number": 5.01, "oxygen_bond_angstrom": 2.067, "share_of_its_oxygens_on_Si": 0.54, "share_of_its_oxygens_on_Hf": 0.25}}, "Si_O_Si_bridges": 39, "oxygens_on_one_Si": 18, "O_O_bonds": 0}, "structure_from_the_learned_potentials": {"cell_angstrom": [10.5, 10.5, 30.0], "elements": "O O Si O O O O O O O Si O O O Si Si O O Si Si O O Si Si O O Si O Si Si O Si Si Si Si Si O Si Si O Si O Si O O O O O Si O O O O O O Si O O O O O O O Si O O Si O O O O O O Hf Hf Hf O O O Hf O O O O O Hf O O O Hf Hf Hf O O O Hf O O O O O Hf O O O O O O O Hf O O O O Hf O Hf O O Hf Hf O O O Hf O O O O O Hf O Hf Hf Hf Hf O Hf O O O Hf O Hf O Ce O Zr O O Zr O O Zr O O O O O O O O Zr O Ce O Zr Zr", "tags": "101000101101001011110110100000111000111111111010111100001000001000010111221122212111221111121222212112122121221211111212211122222221111211122221111111111111111111111111", "positions_angstrom": [[8.291, 8.78, 10.335], [10.096, 2.97, 6.418], [0.924, 9.662, 11.475], [10.276, 7.886, 8.541], [8.275, 9.634, 7.898], [0.673, 5.413, 7.66], [8.065, 5.101, 11.118], [6.567, 9.819, 5.753], [0.69, 5.953, 9.977], [1.143, 0.543, 12.281], [7.968, 6.648, 6.767], [6.276, 1.37, 12.389], [10.433, 0.871, 7.963], [6.603, 4.826, 8.759], [8.209, 4.677, 12.716], [10.237, 1.318, 6.408], [3.037, 7.422, 17.171], [10.44, 1.401, 18.471], [9.835, 8.836, 16.212], [0.487, 4.311, 9.729], [8.426, 7.992, 5.911], [3.102, 3.277, 11.369], [7.604, 1.939, 11.726], [3.906, 7.888, 8.317], [4.349, 7.115, 12.178], [9.047, 0.356, 5.784], [1.273, 0.52, 8.794], [5.052, 3.951, 6.938], [8.095, 9.594, 6.285], [8.754, 8.41, 8.85], [8.288, 3.039, 12.749], [3.723, 8.418, 11.47], [2.978, 2.809, 9.808], [2.573, 0.771, 6.254], [4.541, 2.48, 7.388], [5.128, 10.182, 6.418], [2.056, 8.508, 11.759], [1.142, 1.259, 13.714], [8.499, 9.586, 11.738], [6.865, 5.258, 13.423], [6.867, 4.317, 10.268], [4.326, 9.758, 12.107], [5.825, 5.629, 17.347], [1.977, 3.888, 9.111], [5.198, 6.318, 16.076], [2.347, 10.496, 7.689], [4.7, 9.365, 15.055], [4.578, 6.407, 8.168], [1.781, 3.862, 12.16], [0.457, 3.649, 11.208], [5.488, 4.538, 11.096], [1.552, 2.869, 13.458], [7.896, 7.128, 8.336], [5.435, 1.147, 7.1], [3.135, 2.264, 6.592], [9.962, 4.317, 7.38], [10.047, 9.021, 12.076], [4.354, 2.448, 8.995], [2.32, 7.533, 8.078], [6.473, 6.124, 6.41], [8.878, 5.3, 6.657], [1.109, 0.936, 5.573], [3.978, 8.408, 9.854], [0.96, 6.769, 8.554], [9.624, 3.639, 8.827], [4.681, 8.892, 7.303], [5.628, 5.337, 7.561], [2.044, 1.504, 9.776], [3.78, 10.468, 5.494], [8.637, 0.691, 11.448], [3.93, 4.538, 14.324], [0.818, 9.9, 9.889], [5.779, 5.667, 22.495], [7.033, 2.165, 24.077], [3.548, 3.914, 19.001], [6.168, 2.207, 20.262], [8.502, 5.669, 22.682], [5.779, 2.165, 22.494], [5.741, 0.416, 24.451], [3.25, 7.501, 19.217], [5.74, 7.422, 24.451], [1.872, 0.414, 20.72], [9.199, 3.738, 16.551], [2.268, 2.463, 19.363], [0.487, 3.917, 24.443], [9.618, 7.417, 22.97], [2.479, 7.597, 14.634], [9.196, 10.32, 16.67], [1.402, 2.764, 16.199], [3.339, 0.452, 19.258], [8.624, 0.273, 18.9], [7.036, 9.164, 24.077], [7.371, 9.167, 18.7], [3.254, 2.168, 22.691], [5.782, 9.162, 22.493], [9.616, 3.917, 22.969], [0.487, 0.416, 24.444], [9.803, 7.392, 20.815], [8.503, 9.166, 22.683], [7.126, 4.113, 20.16], [9.91, 9.142, 18.996], [4.366, 7.42, 22.981], [9.533, 5.559, 18.943], [8.183, 7.415, 24.5], [2.928, 3.917, 24.503], [4.578, 7.372, 20.834], [5.74, 3.919, 24.452], [7.782, 2.169, 18.744], [8.181, 3.917, 24.495], [1.778, 9.166, 24.076], [10.28, 3.827, 20.811], [0.486, 7.417, 24.444], [7.142, 7.412, 20.522], [2.194, 5.381, 19.31], [8.123, 4.108, 18.186], [4.591, 9.196, 18.924], [0.585, 1.995, 20.36], [0.53, 5.661, 22.487], [7.155, 6.151, 18.184], [1.78, 5.665, 24.075], [7.035, 5.667, 24.076], [1.786, 7.415, 20.616], [4.662, 0.449, 20.854], [5.06, 1.473, 14.717], [9.617, 0.418, 22.971], [3.251, 9.17, 22.691], [2.927, 0.418, 24.506], [3.252, 5.669, 22.689], [0.526, 2.165, 22.489], [8.183, 0.416, 24.498], [4.368, 0.418, 22.982], [9.762, 0.451, 20.803], [8.637, 7.505, 18.948], [0.762, 9.169, 20.423], [6.036, 9.208, 20.309], [4.368, 3.92, 22.98], [4.776, 2.117, 18.816], [6.025, 5.772, 20.44], [4.611, 3.999, 20.795], [0.528, 9.162, 22.489], [8.5, 2.166, 22.682], [1.78, 2.167, 24.075], [2.926, 7.417, 24.504], [0.484, 5.712, 20.355], [1.116, 5.409, 15.304], [3.666, 2.406, 15.663], [2.166, 9.226, 18.953], [3.03, 9.152, 16.002], [9.933, 8.279, 14.668], [3.469, 4.252, 17.01], [10.46, 3.768, 15.116], [9.564, 5.114, 13.529], [7.285, 2.742, 10.336], [0.638, 0.9, 16.622], [2.207, 0.566, 14.71], [7.368, 9.329, 12.845], [10.31, 1.496, 14.623], [4.792, 5.789, 18.711], [0.921, 9.337, 16.4], [6.324, 4.096, 17.216], [7.15, 0.437, 20.444], [2.863, 0.567, 17.171], [5.64, 10.292, 13.472], [9.239, 7.613, 17.032], [0.65, 6.94, 13.605], [1.941, 5.386, 12.587], [4.994, 5.348, 12.807], [3.147, 5.882, 15.74]]}, "structure_after_r2SCAN": {"cell_angstrom": [10.5, 10.5, 30.0], "elements": "O O Si O O O O O O O Si O O O Si Si O O Si Si O O Si Si O O Si O Si Si O Si Si Si Si Si O Si Si O Si O Si O O O O O Si O O O O O O Si O O O O O O O Si O O Si O O O O O O Hf Hf Hf O O O Hf O O O O O Hf O O O Hf Hf Hf O O O Hf O O O O O Hf O O O O O O O Hf O O O O Hf O Hf O O Hf Hf O O O Hf O O O O O Hf O Hf Hf Hf Hf O Hf O O O Hf O Hf O Ce O Zr O O Zr O O Zr O O O O O O O O Zr O Ce O Zr Zr", "tags": "101000101101001011110110100000111000111111111010111100001000001000010111221122212111221111121222212112122121221211111212211122222221111211122221111111111111111111111111", "positions_angstrom": [[8.296, 8.747, 10.34], [10.096, 2.97, 6.418], [0.995, 9.613, 11.446], [10.276, 7.886, 8.541], [8.275, 9.634, 7.898], [0.673, 5.413, 7.66], [8.175, 5.039, 11.071], [6.567, 9.819, 5.753], [0.706, 5.949, 9.975], [1.231, 0.486, 12.253], [7.968, 6.648, 6.767], [6.343, 1.29, 12.266], [10.433, 0.871, 7.963], [6.603, 4.826, 8.759], [8.341, 4.605, 12.668], [10.237, 1.318, 6.408], [3.198, 7.314, 17.113], [10.587, 1.375, 18.409], [9.984, 8.812, 16.138], [0.497, 4.309, 9.714], [8.426, 7.992, 5.911], [3.144, 3.269, 11.327], [7.672, 1.885, 11.636], [3.906, 7.888, 8.317], [4.438, 7.076, 12.148], [9.047, 0.356, 5.784], [1.273, 0.52, 8.794], [5.052, 3.951, 6.938], [8.095, 9.594, 6.285], [8.754, 8.41, 8.85], [8.348, 2.968, 12.677], [3.795, 8.386, 11.466], [2.976, 2.804, 9.78], [2.573, 0.771, 6.254], [4.541, 2.48, 7.388], [5.128, 10.182, 6.418], [2.127, 8.462, 11.746], [1.291, 1.22, 13.672], [8.583, 9.558, 11.719], [7.041, 5.228, 13.418], [6.943, 4.279, 10.24], [4.4, 9.714, 12.118], [6.005, 5.565, 17.245], [1.976, 3.876, 9.073], [5.344, 6.221, 15.971], [2.347, 10.496, 7.689], [4.818, 9.365, 15.054], [4.578, 6.407, 8.168], [1.837, 3.849, 12.121], [0.5, 3.639, 11.188], [5.604, 4.482, 11.139], [1.626, 2.844, 13.404], [7.896, 7.128, 8.336], [5.435, 1.147, 7.1], [3.135, 2.264, 6.592], [9.962, 4.317, 7.38], [10.119, 8.967, 12.03], [4.354, 2.448, 8.995], [2.32, 7.533, 8.078], [6.473, 6.124, 6.41], [8.878, 5.3, 6.657], [1.109, 0.936, 5.573], [4.013, 8.404, 9.848], [0.96, 6.769, 8.554], [9.624, 3.639, 8.827], [4.681, 8.892, 7.303], [5.628, 5.337, 7.561], [2.034, 1.507, 9.774], [3.78, 10.468, 5.494], [8.73, 0.652, 11.385], [4.042, 4.461, 14.253], [0.866, 9.865, 9.867], [5.979, 5.593, 22.404], [7.234, 2.091, 23.986], [3.735, 3.84, 18.933], [6.342, 2.129, 20.172], [8.702, 5.595, 22.591], [5.98, 2.092, 22.404], [5.942, 0.342, 24.36], [3.436, 7.423, 19.148], [5.94, 7.348, 24.36], [2.056, 0.336, 20.625], [9.365, 3.623, 16.507], [2.452, 2.397, 19.288], [0.687, 3.844, 24.352], [9.818, 7.343, 22.879], [2.615, 7.536, 14.606], [9.363, 10.281, 16.625], [1.561, 2.718, 16.144], [3.514, 0.383, 19.178], [8.79, 0.219, 18.843], [7.236, 9.09, 23.986], [7.548, 9.101, 18.626], [3.454, 2.094, 22.6], [5.982, 9.088, 22.402], [9.816, 3.843, 22.878], [0.688, 0.343, 24.353], [10.0, 7.326, 20.717], [8.704, 9.092, 22.592], [7.316, 4.044, 20.084], [10.089, 9.084, 18.904], [4.566, 7.346, 22.89], [9.71, 5.494, 18.854], [8.383, 7.342, 24.409], [3.128, 3.844, 24.412], [4.775, 7.3, 20.744], [5.94, 3.846, 24.361], [7.913, 2.091, 18.662], [8.381, 3.843, 24.404], [1.979, 9.092, 23.985], [10.458, 3.756, 20.721], [0.686, 7.343, 24.353], [7.336, 7.33, 20.433], [2.383, 5.295, 19.248], [8.284, 4.038, 18.12], [4.77, 9.122, 18.832], [0.774, 1.932, 20.281], [0.73, 5.587, 22.396], [7.338, 6.091, 18.073], [1.98, 5.591, 23.984], [7.235, 5.593, 23.985], [1.972, 7.343, 20.526], [4.852, 0.385, 20.755], [5.313, 1.47, 14.664], [9.817, 0.344, 22.88], [3.452, 9.096, 22.6], [3.127, 0.344, 24.415], [3.452, 5.595, 22.598], [0.726, 2.091, 22.398], [8.383, 0.342, 24.407], [4.568, 0.344, 22.891], [9.955, 0.383, 20.717], [8.825, 7.442, 18.86], [0.944, 9.094, 20.327], [6.22, 9.131, 20.22], [4.568, 3.846, 22.888], [4.948, 2.042, 18.711], [6.216, 5.703, 20.355], [4.807, 3.918, 20.706], [0.729, 9.089, 22.398], [8.7, 2.092, 22.591], [1.981, 2.093, 23.984], [3.126, 7.344, 24.413], [0.666, 5.636, 20.263], [1.243, 5.365, 15.265], [3.88, 2.324, 15.632], [2.35, 9.148, 18.844], [3.175, 9.074, 16.006], [10.032, 8.284, 14.583], [3.626, 4.167, 16.932], [10.615, 3.705, 15.071], [9.709, 5.018, 13.471], [7.352, 2.701, 10.255], [0.803, 0.87, 16.58], [2.409, 0.567, 14.629], [7.484, 9.308, 12.858], [10.465, 1.419, 14.6], [4.981, 5.715, 18.618], [1.074, 9.304, 16.292], [6.494, 4.024, 17.137], [7.333, 0.362, 20.382], [3.002, 0.522, 17.1], [5.755, 10.267, 13.439], [9.428, 7.559, 16.942], [0.766, 6.904, 13.582], [2.011, 5.37, 12.549], [5.164, 5.347, 12.826], [3.271, 5.798, 15.686]]}, "run_times": ["melt and quench of 2 cells with the learned potential PET-MAD, 64 runs (168 atoms): 2,177 to 7,781 s each on 4 vCPUs (AMD EPYC, Intel Xeon).", "r²SCAN relaxation, 128 runs (168 atoms): 385 to 3,536 s each on 16 vCPUs (AMD EPYC, Intel Xeon).", "HSE06 single point, 4 runs (168 atoms): 550 to 2,776 s each on 16 vCPUs (AMD EPYC, Intel Xeon)."]}